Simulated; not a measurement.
{"formula": "Sc4Mg5Co2", "space_group": "P2/m", "property": "electric field gradients and quadrupole couplings", "method": {"name": "r²SCAN", "program": "dft", "known_error": "In our tests on 74 crystals, none a known magnet or with a U, 83 quadrupole couplings lay typically 10% from the measured ones, but small ones can be far off, and in four salts with nearly degenerate d orbitals Fe's Mössbauer splittings were mostly 1.6 to 3 times too large."}, "notes": ["The gradients are for atoms at rest. Vzz is the tensor's principal value of largest size. A coupling is the size of eQVzz/h, for the isotope's tabulated quadrupole moment Q (Stone, IAEA, INDC(NDS)-0833, 2021). A site's number counts its element's sites in the structure's order.", "The gradients are those of the magnetic state, whose order, uneven filling of the orbitals or slight distortion can give a site a gradient or an asymmetry that the structure's symmetry forbids. Where it makes a site's atoms differ, the largest is given. An NQR line leaves out the hyperfine field of that order, which would split it.", "The remaining notes are on the crystal's structure and ground state.", "r²SCAN puts the magnetic metals Cr, Fe and Co too low in energy beside many of their compounds, so one that has been made can seem unstable, most of all where that element is among its competing phases.", "r²SCAN can give a metal moments that are too large, or that the real one lacks, and can choose the wrong order."], "caution": "Some of these results are doubtful; see the notes after them.", "values": {"sites": {"Sc1": {"Vzz_1e21_V_per_m2": -2.01, "asymmetry": 0.22, "Vzz_axis": "along b", "isotope": "45Sc", "quadrupole_coupling_size_MHz": 10.7, "highest_NQR_line_MHz": 2.28}, "Sc2": {"Vzz_1e21_V_per_m2": 2.97, "asymmetry": 0.19, "Vzz_axis": "at 89° to its shortest bond (to Co)", "isotope": "45Sc", "quadrupole_coupling_size_MHz": 15.8, "highest_NQR_line_MHz": 3.38}, "Mg1": {"Vzz_1e21_V_per_m2": -2.07, "asymmetry": 0.11, "isotope": "25Mg", "quadrupole_coupling_size_MHz": 9.94, "highest_NQR_line_MHz": 2.97}, "Mg2": {"Vzz_1e21_V_per_m2": -1.35, "asymmetry": 0.47, "isotope": "25Mg", "quadrupole_coupling_size_MHz": 6.47, "highest_NQR_line_MHz": 1.87}, "Mg3": {"Vzz_1e21_V_per_m2": -1.65, "asymmetry": 0.27, "isotope": "25Mg", "quadrupole_coupling_size_MHz": 7.96, "highest_NQR_line_MHz": 2.36}, "Co": {"Vzz_1e21_V_per_m2": 5.08, "asymmetry": 0.1, "isotope": "59Co", "quadrupole_coupling_size_MHz": 51.6, "highest_NQR_line_MHz": 11.0}}}, "structure": {"cell": {"a": 7.683, "b": 3.266, "c": 9.322, "beta": 94.6}, "sites": [["Sc", "2m", 0.3074, 0, 0.5547], ["Sc", "2m", 0.3284, 0, 0.171], ["Mg", "1b", 0, 0.5, 0], ["Mg", "2n", 0.0446, 0.5, 0.3357], ["Mg", "2n", 0.3313, 0.5, 0.857], ["Co", "2n", 0.4305, 0.5, 0.3663]], "relaxed_in": "r²SCAN", "starting_structure": "a calculated one from the Alexandria database"}, "ground_state": {"method": "r²SCAN", "program": "dft", "energy_above_hull_meV_per_atom": 88, "magnetic_order": "antiferromagnetic", "kind_of_order_is_decided_in_this_method": false}, "notes_on_the_results": {"notes": ["At Mg1, Mg2, Mg3 and Co, a coarser mesh of k-points may change the gradient by up to a quarter, or by 0.04 × 10²¹ V/m² where it is small.", "The remaining notes are on the crystal's structure and ground state.", "The magnetic order is undecided, since the lowest states are too close to rank with confidence."]}, "run_times": {"this_property": ["r²SCAN single point with electric field gradients, 2 runs (22 atoms, spin-polarised): 1.7 min (192 k-points) and 2.5 min (420 k-points) on 16 vCPUs."]}}